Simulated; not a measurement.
{"material": "amorphous Si₀.₆Al₀.₄O₁.₈ on monolayer MoSe₂", "family": "amorphous insulators on monolayer channels", "design": {"channel": "MoSe2", "host": "Si", "guest": "Al", "share": 0.4, "nitrogen": 0}, "what": "one periodic stack of amorphous Si₀.₆Al₀.₄O₁.₈ and monolayer MoSe₂, with two interfaces", "formula": "Al20Mo12H8O94Se24Si30", "method": "A stack is periodic, with one perfect trigonal prismatic sheet of 12 formula units between the two faces of a film of the insulator. The film was melted and quenched alone by the learned potential PET-MAD, with every mass set to 25 u, and four hydrogens on each face, which extra anions balance (two H₂O in an oxide). Restraints kept it within 21 Å, the anions apart, and each hydrogen on an anion near its face. That potential, with D3's dispersion, laid the sheet on the film and set the stack's height. Then r²SCAN+rVV10 relaxed its atoms for up to about eight steps at Γ, and r²SCAN at one other k-point lined up the sheet and the film's middle by the potentials at their atoms. The insulator's edges are medians over 6 cells of the glass alone, which PET-MAD quenched and r²SCAN relaxed. They are from PBE0 with 1/ε∞ of exact exchange, in one snapshot of PET-MAD's zero-point and 300 K vibrations. The sheet is cut from the 2H crystal, as r²SCAN+rVV10 relaxes that. Its edges are the free sheet's in HSE06, each moved as spin–orbit coupling moves r²SCAN's. The code is our DFT code, but for the crystal, the spin–orbit shifts and the glass's ε∞, which are VASP's.", "check_against_measurements": {"summary": "This method failed its check, against 20 barriers for holes by photoemission on MoS₂ and WS₂ of one or more layers. A change of insulator was 1.31 eV off (root mean square), where 0.5 was allowed and predicting no change gives 1.28. The values were 1.0 eV off, and the worst, one each of TiO₂ and ZnO, 2.5 eV. Three changes of channel on silica were 0.95 eV off, against 0.57. Six conduction edges by internal photoemission were from 0.4 eV too low to 1.4 eV too high. These figures are from before hydrogen was tethered to the anions in the melt. The channel's gap, which the barrier for electrons subtracts, is unchecked, as are the density, the permittivity and the bonds.", "properties": {}}, "caveats": ["The barriers rest on the dipoles of the film's faces, which the potential and the assumed amount of hydrogen set, and the standard errors leave that out. The potential feels no long-range field, and nothing keeps a film unpolarised. So a stack's barriers are for the film's middle, between faces whose own can differ by 2 eV. An insulator that is grown on a sheet may meet it quite differently, and its screening of the sheet's gap isn't included.", "A stack has a gap if r²SCAN gives it over 0.3 eV at its one k-point. The others are averaged in, and the mean is unsound if they are the majority.", "By our own rule, a cell is partly crystallised if its cations' strongest Bragg peak is over half a perfect crystal's. Glassy ones have 0.15 to 0.4 of it, and some lie between.", "The hybrid's gaps of these glasses can miss those of real films by about 2 eV either way. Silica's is 9.9 eV against a measured 8.9 (Afanas'ev and Stesmans, 2000).", "The quick quench leaves defects in some films, such as molecules of water, or silicon with under four anions."], "this_stack": {"electron_barrier_ev": 3.295, "hole_barrier_ev": 3.617, "r2scan_gap_at_one_k_point_ev": 1.992}, "mean_of_all_stacks": {"electron_barrier_ev": 2.117, "hole_barrier_ev": 4.793, "percent_with_a_gap": 100.0}, "partly_crystallised": false, "strongest_bragg_peak_of_the_cations": 0.229, "closest_pair_across_without_hydrogen": {"atoms": "Se–O", "angstrom": 2.97}, "hydrogens_on_no_anion": 0, "oxygens_with_two_or_more_hydrogens": 0, "silicons_with_under_four_anions": 0, "quench_ps": 13.8, "structure_from_learned_potential": {"lattice_angstrom": [[11.46, 0.0, 0.0], [-5.73, 9.924, 0.0], [0.0, 0.0, 27.3]], "sites_fractional": [["Mo", 0.1863, 0.6728, 0.0584], ["Se", 0.8535, 0.339, 0.998], ["Se", 0.8522, 0.3389, 0.1196], ["Mo", 0.3529, 0.0066, 0.0578], ["Se", 0.0198, 0.6722, 0.9978], ["Se", 0.0194, 0.6735, 0.1188], ["Mo", 0.186, 0.172, 0.0584], ["Se", 0.8528, 0.8398, 0.9976], ["Se", 0.8528, 0.8393, 0.119], ["Mo", 0.3533, 0.5062, 0.0584], ["Se", 0.0193, 0.1725, 0.9981], ["Se", 0.0198, 0.1721, 0.1192], ["Mo", 0.5217, 0.8407, 0.0576], ["Se", 0.1858, 0.5057, 0.9979], ["Se", 0.187, 0.5061, 0.119], ["Mo", 0.5198, 0.3403, 0.0588], ["Se", 0.186, 0.0061, 0.9973], ["Se", 0.1862, 0.0054, 0.1183], ["Mo", 0.6868, 0.6729, 0.0584], ["Se", 0.353, 0.3394, 0.9977], ["Se", 0.3527, 0.3394, 0.119], ["Mo", 0.8527, 0.0059, 0.0586], ["Se", 0.5199, 0.6723, 0.9974], ["Se", 0.52, 0.6739, 0.1182], ["Mo", 0.6873, 0.1722, 0.0587], ["Se", 0.3524, 0.838, 0.9978], ["Se", 0.3563, 0.8425, 0.1176], ["Mo", 0.8532, 0.5055, 0.0586], ["Se", 0.5224, 0.1752, 0.9985], ["Se", 0.5188, 0.1726, 0.1189], ["Mo", 0.0196, 0.8396, 0.058], ["Se", 0.6869, 0.5062, 0.9979], ["Se", 0.6863, 0.5062, 0.119], ["Mo", 0.019, 0.3388, 0.0588], ["Se", 0.6878, 0.0072, 0.9974], ["Se", 0.6861, 0.0053, 0.1193], ["O", 0.902, 0.3278, 0.8119], ["O", 0.6635, 0.2723, 0.511], ["O", 0.0204, 0.2982, 0.5585], ["Si", 0.0475, 0.737, 0.6507], ["O", 0.6276, 0.969, 0.7679], ["O", 0.3034, 0.7332, 0.3961], ["O", 0.37, 0.4308, 0.5245], ["O", 0.5878, 0.6995, 0.286], ["O", 0.5524, 0.9338, 0.8589], ["O", 0.9895, 0.3926, 0.6451], ["Si", 0.0244, 0.423, 0.5862], ["O", 0.482, 0.1561, 0.7369], ["Al", 0.1325, 0.6444, 0.2726], ["Si", 0.8256, 0.3455, 0.7638], ["O", 0.7362, 0.5247, 0.2688], ["Si", 0.8886, 0.5433, 0.3864], ["Al", 0.2355, 0.6477, 0.5301], ["O", 0.0176, 0.8314, 0.6894], ["Si", 0.1614, 0.2518, 0.8549], ["O", 0.0579, 0.1993, 0.8019], ["O", 0.7615, 0.9556, 0.2811], ["O", 0.1103, 0.119, 0.7123], ["O", 0.3748, 0.5985, 0.3388], ["Si", 0.3262, 0.5751, 0.7341], ["O", 0.7014, 0.1475, 0.5845], ["O", 0.8102, 0.7959, 0.5465], ["O", 0.3681, 0.472, 0.7596], ["O", 0.1635, 0.1252, 0.8792], ["O", 0.5326, 0.3884, 0.4601], ["O", 0.9745, 0.0679, 0.5187], ["Al", 0.5698, 0.4432, 0.2512], ["Si", 0.2062, 0.9031, 0.557], ["Si", 0.875, 0.9224, 0.3036], ["O", 0.2821, 0.0628, 0.6679], ["O", 0.9364, 0.4658, 0.7319], ["O", 0.0446, 0.6448, 0.4021], ["Si", 0.0518, 0.4926, 0.6909], ["O", 0.5831, 0.6235, 0.4977], ["O", 0.1739, 0.4785, 0.7129], ["O", 0.3835, 0.0105, 0.9012], ["Al", 0.1025, 0.0093, 0.6669], ["O", 0.6081, 0.6417, 0.3789], ["O", 0.7894, 0.4658, 0.4287], ["O", 0.8698, 0.0569, 0.7398], ["Al", 0.0785, 0.2046, 0.3173], ["O", 0.0813, 0.8855, 0.527], ["Si", 0.013, 0.4069, 0.3381], ["Si", 0.3761, 0.7406, 0.3451], ["Si", 0.6916, 0.1526, 0.5229], ["Si", 0.735, 0.0593, 0.7254], ["Al", 0.7183, 0.6866, 0.8066], ["Al", 0.9749, 0.9431, 0.5523], ["O", 0.2391, 0.1276, 0.2219], ["O", 0.8622, 0.7913, 0.2757], ["O", 0.154, 0.8221, 0.6097], ["Al", 0.3869, 0.1569, 0.6155], ["O", 0.6929, 0.8183, 0.8219], ["O", 0.4341, 0.6564, 0.6921], ["O", 0.105, 0.7581, 0.7808], ["O", 0.3475, 0.1589, 0.3104], ["O", 0.7673, 0.5582, 0.5195], ["Si", 0.4625, 0.0048, 0.8531], ["O", 0.2224, 0.7173, 0.2165], ["O", 0.291, 0.7638, 0.3007], ["Si", 0.9783, 0.2051, 0.5087], ["O", 0.8703, 0.7152, 0.8378], ["O", 0.1207, 0.4664, 0.3883], ["O", 0.0042, 0.6749, 0.2772], ["Si", 0.554, 0.4557, 0.6295], ["Al", 0.575, 0.6799, 0.6633], ["O", 0.2818, 0.8238, 0.5327], ["Si", 0.5154, 0.5968, 0.332], ["Al", 0.4602, 0.8763, 0.5412], ["O", 0.5031, 0.1008, 0.6474], ["Si", 0.7529, 0.6908, 0.5029], ["O", 0.5294, 0.8606, 0.3345], ["O", 0.3148, 0.675, 0.7725], ["O", 0.8462, 0.6426, 0.3541], ["O", 0.2006, 0.2661, 0.3671], ["Si", 0.6042, 0.042, 0.6247], ["Al", 0.1891, 0.3596, 0.4181], ["O", 0.3304, 0.9068, 0.8184], ["O", 0.5254, 0.5798, 0.6064], ["Al", 0.4639, 0.5907, 0.5487], ["Al", 0.8046, 0.6992, 0.6853], ["Si", 0.398, 0.044, 0.6963], ["Al", 0.3721, 0.8591, 0.244], ["Si", 0.6035, 0.85, 0.2835], ["Si", 0.453, 0.4629, 0.4736], ["O", 0.6236, 0.5461, 0.6793], ["O", 0.8161, 0.7376, 0.4499], ["O", 0.8867, 0.6432, 0.6338], ["O", 0.0452, 0.2782, 0.8794], ["Al", 0.3312, 0.2955, 0.3249], ["Al", 0.7786, 0.7394, 0.3901], ["Si", 0.6695, 0.9418, 0.822], ["O", 0.9231, 0.4703, 0.5654], ["O", 0.699, 0.3648, 0.7789], ["O", 0.8108, 0.6921, 0.7514], ["O", 0.7646, 0.2112, 0.7319], ["O", 0.8076, 0.0764, 0.8421], ["O", 0.5709, 0.5462, 0.8228], ["O", 0.0406, 0.9984, 0.6106], ["Si", 0.8609, 0.655, 0.2905], ["O", 0.0762, 0.2821, 0.4631], ["Al", 0.9744, 0.7868, 0.7803], ["Si", 0.9363, 0.2203, 0.8343], ["O", 0.5202, 0.8576, 0.2377], ["Si", 0.4269, 0.4321, 0.8057], ["O", 0.5466, 0.1523, 0.8292], ["O", 0.3287, 0.0547, 0.566], ["O", 0.7398, 0.8016, 0.6694], ["O", 0.3058, 0.3807, 0.8477], ["O", 0.2207, 0.3061, 0.2784], ["O", 0.5691, 0.0074, 0.5064], ["O", 0.103, 0.6496, 0.6778], ["Al", 0.2616, 0.7892, 0.7636], ["O", 0.3593, 0.4644, 0.4303], ["O", 0.38, 0.0088, 0.2408], ["O", 0.3436, 0.8968, 0.715], ["O", 0.9647, 0.252, 0.3335], ["O", 0.0194, 0.0493, 0.2918], ["O", 0.4173, 0.3147, 0.6315], ["O", 0.8922, 0.4372, 0.348], ["Si", 0.5422, 0.2459, 0.7851], ["Al", 0.8167, 0.5278, 0.5793], ["O", 0.1677, 0.5862, 0.4738], ["O", 0.6778, 0.0198, 0.6713], ["O", 0.0991, 0.4902, 0.2917], ["Si", 0.1612, 0.6133, 0.418], ["O", 0.6571, 0.4268, 0.6014], ["O", 0.5049, 0.8974, 0.6025], ["O", 0.4124, 0.7042, 0.533], ["O", 0.8278, 0.1791, 0.4965], ["O", 0.52, 0.5195, 0.2079], ["O", 0.4834, 0.4472, 0.3123], ["O", 0.5016, 0.2769, 0.2345], ["O", 0.4385, 0.2975, 0.7974], ["Si", 0.3712, 0.1409, 0.2527], ["Si", 0.0113, 0.0725, 0.757], ["O", 0.0049, 0.9513, 0.7868], ["Al", 0.6854, 0.4075, 0.4788], ["O", 0.8513, 0.8919, 0.3609], ["O", 0.1746, 0.5513, 0.581], ["H", 0.1781, 0.716, 0.1862], ["H", 0.2242, 0.2671, 0.247], ["H", 0.1541, 0.0654, 0.2374], ["H", 0.5406, 0.6087, 0.2168], ["H", 0.8978, 0.7666, 0.8676], ["H", 0.243, 0.8871, 0.831], ["H", 0.2482, 0.1276, 0.8838], ["H", 0.4344, 0.0628, 0.9294]]}, "structure_after_r2scan": {"lattice_angstrom": [[11.46, 0.0, 0.0], [-5.73, 9.924, 0.0], [0.0, 0.0, 27.3]], "sites_fractional": [["Mo", 0.2096, 0.673, 0.0565], ["Se", 0.8764, 0.34, 0.9958], ["Se", 0.8755, 0.3397, 0.1179], ["Mo", 0.3751, 0.0066, 0.0562], ["Se", 0.0417, 0.6724, 0.9958], ["Se", 0.0413, 0.6733, 0.1167], ["Mo", 0.2093, 0.1733, 0.057], ["Se", 0.875, 0.84, 0.9955], ["Se", 0.8757, 0.8403, 0.1176], ["Mo", 0.3757, 0.5067, 0.0568], ["Se", 0.0429, 0.1738, 0.9963], ["Se", 0.0425, 0.1733, 0.118], ["Mo", 0.544, 0.8412, 0.0559], ["Se", 0.2091, 0.5063, 0.9958], ["Se", 0.2098, 0.5069, 0.1178], ["Mo", 0.5418, 0.3414, 0.0573], ["Se", 0.2076, 0.0069, 0.9958], ["Se", 0.2086, 0.0052, 0.1172], ["Mo", 0.709, 0.6733, 0.0567], ["Se", 0.3752, 0.3399, 0.9959], ["Se", 0.3749, 0.3401, 0.1182], ["Mo", 0.8756, 0.0068, 0.0567], ["Se", 0.5425, 0.6729, 0.9955], ["Se", 0.5428, 0.6752, 0.1169], ["Mo", 0.7103, 0.1733, 0.0568], ["Se", 0.3756, 0.8392, 0.9955], ["Se", 0.3784, 0.842, 0.1165], ["Mo", 0.8742, 0.5052, 0.0567], ["Se", 0.5445, 0.1761, 0.9971], ["Se", 0.5419, 0.173, 0.1176], ["Mo", 0.0418, 0.8403, 0.0563], ["Se", 0.7083, 0.5065, 0.9959], ["Se", 0.7085, 0.5069, 0.1181], ["Mo", 0.0427, 0.3405, 0.0569], ["Se", 0.7105, 0.0079, 0.9952], ["Se", 0.7093, 0.0064, 0.1177], ["O", 0.8975, 0.33, 0.8123], ["O", 0.6571, 0.2723, 0.5117], ["O", 0.0137, 0.2966, 0.5589], ["Si", 0.0399, 0.7357, 0.6504], ["O", 0.6191, 0.9657, 0.7684], ["O", 0.2999, 0.7334, 0.3965], ["O", 0.3667, 0.4301, 0.5257], ["O", 0.5864, 0.7007, 0.2868], ["O", 0.5455, 0.9337, 0.8596], ["O", 0.9836, 0.3921, 0.6452], ["Si", 0.0184, 0.4221, 0.5863], ["O", 0.4752, 0.1621, 0.7356], ["Al", 0.1305, 0.645, 0.2723], ["Si", 0.8198, 0.3455, 0.7641], ["O", 0.7327, 0.5253, 0.2691], ["Si", 0.8847, 0.5434, 0.3867], ["Al", 0.2306, 0.6467, 0.5303], ["O", 0.0094, 0.8304, 0.6887], ["Si", 0.154, 0.2496, 0.855], ["O", 0.0503, 0.1979, 0.8019], ["O", 0.759, 0.9563, 0.2817], ["O", 0.1014, 0.118, 0.712], ["O", 0.3714, 0.5985, 0.3393], ["Si", 0.3197, 0.5746, 0.7348], ["O", 0.6952, 0.1473, 0.585], ["O", 0.8052, 0.7951, 0.5472], ["O", 0.3613, 0.4711, 0.7604], ["O", 0.156, 0.1209, 0.8768], ["O", 0.5271, 0.3882, 0.4603], ["O", 0.9671, 0.0667, 0.5186], ["Al", 0.5665, 0.4442, 0.2511], ["Si", 0.1998, 0.9019, 0.5567], ["Si", 0.8715, 0.9224, 0.3045], ["O", 0.2736, 0.0601, 0.6682], ["O", 0.9301, 0.4646, 0.7315], ["O", 0.0404, 0.6452, 0.4028], ["Si", 0.0462, 0.4928, 0.6908], ["O", 0.5782, 0.6231, 0.4984], ["O", 0.1682, 0.4784, 0.7128], ["O", 0.3828, 0.0206, 0.9011], ["Al", 0.0944, 0.0085, 0.6668], ["O", 0.6033, 0.6386, 0.3796], ["O", 0.7854, 0.4666, 0.4292], ["O", 0.8608, 0.053, 0.7403], ["Al", 0.075, 0.2051, 0.3179], ["O", 0.0757, 0.8853, 0.5263], ["Si", 0.0098, 0.4078, 0.3383], ["Si", 0.3733, 0.7411, 0.3454], ["Si", 0.6855, 0.1526, 0.5234], ["Si", 0.7265, 0.0569, 0.7262], ["Al", 0.7114, 0.6869, 0.8078], ["Al", 0.9696, 0.9427, 0.552], ["O", 0.2355, 0.1277, 0.2216], ["O", 0.8605, 0.7922, 0.2764], ["O", 0.1461, 0.8191, 0.6091], ["Al", 0.3782, 0.1555, 0.616], ["O", 0.6885, 0.82, 0.8234], ["O", 0.429, 0.6563, 0.6931], ["O", 0.0977, 0.7578, 0.7807], ["O", 0.3431, 0.1597, 0.3103], ["O", 0.7606, 0.5567, 0.5202], ["Si", 0.457, 0.006, 0.8533], ["O", 0.2213, 0.7193, 0.2167], ["O", 0.2881, 0.7637, 0.3011], ["Si", 0.9723, 0.205, 0.5087], ["O", 0.8631, 0.7146, 0.8388], ["O", 0.1174, 0.4675, 0.3885], ["O", 0.0008, 0.6731, 0.2783], ["Si", 0.5471, 0.4541, 0.6306], ["Al", 0.5693, 0.6783, 0.6643], ["O", 0.2755, 0.8225, 0.5328], ["Si", 0.5123, 0.5972, 0.3322], ["Al", 0.4533, 0.8757, 0.5416], ["O", 0.4955, 0.1004, 0.6475], ["Si", 0.748, 0.6901, 0.5035], ["O", 0.5269, 0.8605, 0.3353], ["O", 0.3072, 0.6742, 0.7731], ["O", 0.8423, 0.6423, 0.3546], ["O", 0.1983, 0.2684, 0.3674], ["Si", 0.5967, 0.0419, 0.6251], ["Al", 0.1847, 0.3602, 0.4183], ["O", 0.3226, 0.9046, 0.8199], ["O", 0.5199, 0.5788, 0.6072], ["Al", 0.4595, 0.5904, 0.5493], ["Al", 0.7997, 0.7, 0.6862], ["Si", 0.3914, 0.0448, 0.6968], ["Al", 0.37, 0.8602, 0.2443], ["Si", 0.601, 0.8506, 0.2841], ["Si", 0.4478, 0.4627, 0.4742], ["O", 0.6168, 0.5447, 0.6803], ["O", 0.8116, 0.7368, 0.4506], ["O", 0.8791, 0.6408, 0.634], ["O", 0.0386, 0.2765, 0.8795], ["Al", 0.3273, 0.2963, 0.3246], ["Al", 0.7736, 0.7378, 0.3906], ["Si", 0.6625, 0.9419, 0.8229], ["O", 0.9167, 0.4692, 0.5656], ["O", 0.6941, 0.3668, 0.7788], ["O", 0.8043, 0.693, 0.7525], ["O", 0.7577, 0.2091, 0.7333], ["O", 0.7999, 0.0783, 0.8423], ["O", 0.563, 0.5481, 0.8243], ["O", 0.0373, 0.9983, 0.6099], ["Si", 0.8579, 0.655, 0.291], ["O", 0.0709, 0.2824, 0.4633], ["Al", 0.967, 0.7859, 0.7822], ["Si", 0.9298, 0.221, 0.8347], ["O", 0.5179, 0.8586, 0.2384], ["Si", 0.4201, 0.4323, 0.8069], ["O", 0.542, 0.1493, 0.8265], ["O", 0.322, 0.0534, 0.5664], ["O", 0.7336, 0.8008, 0.6701], ["O", 0.2977, 0.3796, 0.8482], ["O", 0.2157, 0.3055, 0.2784], ["O", 0.5635, 0.0069, 0.5071], ["O", 0.0969, 0.6499, 0.6778], ["Al", 0.2552, 0.7894, 0.7648], ["O", 0.3536, 0.4671, 0.4318], ["O", 0.3767, 0.0091, 0.2414], ["O", 0.3398, 0.8993, 0.7168], ["O", 0.9615, 0.2527, 0.3345], ["O", 0.0162, 0.0494, 0.2933], ["O", 0.4099, 0.3132, 0.6327], ["O", 0.8888, 0.4374, 0.3486], ["Si", 0.5372, 0.2477, 0.7846], ["Al", 0.8089, 0.5248, 0.5798], ["O", 0.1633, 0.5854, 0.4741], ["O", 0.6688, 0.0192, 0.672], ["O", 0.096, 0.4905, 0.2919], ["Si", 0.1576, 0.6138, 0.4182], ["O", 0.65, 0.4248, 0.6024], ["O", 0.4965, 0.8976, 0.6029], ["O", 0.4076, 0.7038, 0.5337], ["O", 0.8219, 0.1798, 0.4968], ["O", 0.5193, 0.5209, 0.2073], ["O", 0.4792, 0.4479, 0.3118], ["O", 0.4969, 0.2779, 0.2346], ["O", 0.4348, 0.2993, 0.7989], ["Si", 0.3675, 0.1412, 0.2528], ["Si", 0.0034, 0.0712, 0.7572], ["O", 0.9992, 0.951, 0.787], ["Al", 0.68, 0.4071, 0.4788], ["O", 0.8454, 0.89, 0.3616], ["O", 0.1685, 0.5506, 0.5813], ["H", 0.1782, 0.7188, 0.1862], ["H", 0.2185, 0.2655, 0.247], ["H", 0.1499, 0.0639, 0.2363], ["H", 0.5388, 0.6103, 0.2156], ["H", 0.8891, 0.7574, 0.8703], ["H", 0.2358, 0.8866, 0.8326], ["H", 0.2388, 0.1254, 0.8871], ["H", 0.4372, 0.0755, 0.9284]]}, "definitions": "The barrier for holes is the channel's valence edge less the insulator's, and that for electrons is the insulator's conduction edge less the channel's. By our own rule, the glass's valence edge passes over one filled level for every 20 anions, which in oxides usually puts it 0.2 to 0.7 eV under the highest, and with nitrogen can put it further. Its conduction edge passes over up to as many empty levels that are spread over fewer than ten atoms.", "run_times": ["r²SCAN and HSE06 on the channel in our DFT code, 2 runs (3 to 12 atoms): 10 to 58 s each on 16 vCPUs (AMD EPYC).", "melt, quench and vibrations of the glass with PET-MAD, 6 runs (112 atoms): 2,626 to 3,510 s each on 4 vCPUs (AMD EPYC).", "r²SCAN relaxation of the glass in our DFT code, 6 runs (112 atoms): 91 to 248 s each on 16 vCPUs (AMD EPYC, Intel Xeon).", "levels of the glass in our DFT code, once with HSE06 and twice with dielectric-dependent PBE0, 6 runs (112 atoms): 170 to 353 s each on 16 vCPUs (AMD EPYC, Intel Xeon).", "melt and quench of the film with PET-MAD, 16 runs (152 atoms): 1,633 to 2,027 s each on 4 vCPUs (AMD EPYC).", "relaxation of the sheet on the film with PET-MAD and D3, 16 runs (188 atoms): 135 to 854 s each on 4 vCPUs (AMD EPYC, Intel Xeon).", "r²SCAN+rVV10 relaxation of the stack in our DFT code, 16 runs (188 atoms): 65 to 359 s each on 16 vCPUs (AMD EPYC, Intel Xeon)."]}